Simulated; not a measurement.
{"formula": "Sc6C3P", "space_group": "P2_1/m", "property": "electric field gradients and quadrupole couplings", "method": {"name": "r²SCAN", "program": "dft", "known_error": "In our tests on 74 crystals, none a known magnet or with a U, 83 quadrupole couplings lay typically 10% from the measured ones, but small ones can be far off, and in four salts with nearly degenerate d orbitals Fe's Mössbauer splittings were mostly 1.6 to 3 times too large."}, "notes": ["The gradients are for atoms at rest. Vzz is the tensor's principal value of largest size. A coupling is the size of eQVzz/h, for the isotope's tabulated quadrupole moment Q (Stone, IAEA, INDC(NDS)-0833, 2021). A site's number counts its element's sites in the structure's order.", "The gradients are those of the magnetic state, whose order, uneven filling of the orbitals or slight distortion can give a site a gradient or an asymmetry that the structure's symmetry forbids. Where it makes a site's atoms differ, the largest is given. An NQR line leaves out the hyperfine field of that order, which would split it."], "caution": "Some of these results are doubtful; see the notes after them.", "values": {"sites": {"Sc1": {"Vzz_1e21_V_per_m2": 2.69, "asymmetry": 0.13, "Vzz_axis": "at 57° to its shortest bond (to C)", "isotope": "45Sc", "quadrupole_coupling_size_MHz": 14.3, "highest_NQR_line_MHz": 3.06}, "Sc2": {"Vzz_1e21_V_per_m2": 0.74, "asymmetry": 0.77, "Vzz_axis": "along b", "isotope": "45Sc", "quadrupole_coupling_size_MHz": 3.92, "highest_NQR_line_MHz": 0.788}, "Sc3": {"Vzz_1e21_V_per_m2": -1.58, "asymmetry": 0.83, "Vzz_axis": "along b", "isotope": "45Sc", "quadrupole_coupling_size_MHz": 8.4, "highest_NQR_line_MHz": 1.67}, "Sc4": {"Vzz_1e21_V_per_m2": 4.63, "asymmetry": 0.25, "Vzz_axis": "towards a neighbouring P", "isotope": "45Sc", "quadrupole_coupling_size_MHz": 24.6, "highest_NQR_line_MHz": 5.24}, "Sc5": {"Vzz_1e21_V_per_m2": 3.2, "asymmetry": 0.41, "Vzz_axis": "at 63° to its shortest bond (to C)", "isotope": "45Sc", "quadrupole_coupling_size_MHz": 17.0, "highest_NQR_line_MHz": 3.59}, "Sc6": {"Vzz_1e21_V_per_m2": 8.87, "asymmetry": 0.18, "Vzz_axis": "along c", "isotope": "45Sc", "quadrupole_coupling_size_MHz": 47.2, "highest_NQR_line_MHz": 10.1}, "C1": {"Vzz_1e21_V_per_m2": 1.3, "asymmetry": 0.24}, "C2": {"Vzz_1e21_V_per_m2": 0.92, "asymmetry": 0.11}, "C3": {"Vzz_1e21_V_per_m2": 1.51, "asymmetry": 0.14}, "P": {"Vzz_1e21_V_per_m2": -2.29, "asymmetry": 0.35}}}, "structure": {"cell": {"a": 9.697, "b": 3.51, "c": 9.738, "beta": 109.59}, "sites": [["Sc", "2e", 0.0485, 0.25, 0.3894], ["Sc", "2e", 0.0865, 0.25, 0.9278], ["Sc", "2e", 0.2655, 0.25, 0.7042], ["Sc", "2e", 0.4443, 0.25, 0.1243], ["Sc", "2e", 0.5909, 0.25, 0.4492], ["Sc", "2e", 0.7626, 0.25, 0.7564], ["C", "2e", 0.0912, 0.25, 0.1578], ["C", "2e", 0.5074, 0.25, 0.6946], ["C", "2e", 0.8305, 0.25, 0.47], ["P", "2e", 0.702, 0.25, 0.0776]], "relaxed_in": "r²SCAN", "starting_structure": "a calculated one from the Alexandria database"}, "ground_state": {"method": "r²SCAN", "program": "dft", "energy_above_hull_meV_per_atom": 64, "magnetic_order": "antiferromagnetic"}, "notes_on_the_results": {"notes": ["At C1, C2, C3 and P, a coarser mesh of k-points may change the gradient by up to a quarter, or by 0.04 × 10²¹ V/m² where it is small.", "Where the asymmetry is near 1, Vzz's sign and axis say little.", "The remaining notes are on the crystal's structure and ground state.", "DFT often gives a metal weak moments that the real one lacks, so this one's may not be real."]}, "run_times": {"this_property": ["r²SCAN single point with electric field gradients, 2 runs (40 atoms, spin-polarised): 2.1 min (96 k-points) and 3.5 min (180 k-points) on 16 vCPUs (AMD EPYC)."]}}